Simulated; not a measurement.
{"formula": "Ba(AsF6)2", "space_group": "P-1", "property": "refractive index and optical absorption", "method": {"name": "r²SCAN+rVV10 by independent particles, moved to HSE06's gap, without excitons, local fields, phonons or spin–orbit coupling", "program": "dft", "known_error": "In our tests on 54 crystals with direct gaps over 1.2 eV, it missed the refractive index measured below the gap by 3% on average, while Abbe numbers were about a quarter too high, and absorption near the edge was often only half the measured."}, "notes": ["Local fields would lower the index and the absorption most for light polarised perpendicular to its layers. In our tests on four layered semiconductors, that index less the one within the layers was 0.2 to 0.6 too high, so a large birefringence may be half the real one, and a small one many times too small or of the wrong sign.", "The onsets rest on HSE06's gap, which is too narrow in such halides, and leave out excitons, which lower a real edge and so take back part of that error. In our tests on five, that gap lay from 1.5 eV under the measured edge of absorption to 0.3 above it.", "The remaining notes are on the crystal's structure and ground state.", "The gap of a halide in r²SCAN+rVV10 is typically 25 to 35% too narrow, by our tests."], "values": {"refractive_index_at_long_wavelengths": 1.47, "electronic_permittivity": 2.17, "refractive_index_at_589_nm": 1.48, "refractive_index_at_589_nm_by_polarisation": {"at 53° from b": 1.47, "at 35° from a": 1.48, "at 42° from c": 1.49}, "birefringence_at_long_wavelengths": 0.011, "birefringence_at_589_nm": 0.011, "abbe_number": 100, "onset_of_direct_absorption_at_1_per_μm_eV": 8.3, "onset_above_band_gap_eV": 0.28, "onset_of_direct_absorption_at_10_per_μm_eV": 8.73, "direct_absorption_at_589_nm_per_μm": 0, "efficiency_of_an_ideal_solar_cell_0.5_μm_thick_by_direct_absorption_percent": 0.0}, "structure": {"cell": {"a": 4.813, "b": 4.819, "c": 8.67, "alpha": 101.64, "beta": 92.55, "gamma": 96.72}, "sites": [["Ba", "1a", 0, 0, 0], ["As", "2i", 0.3964, 0.3121, 0.7236], ["F", "2i", 0.1362, 0.4622, 0.8466], ["F", "2i", 0.178, 0.9894, 0.6974], ["F", "2i", 0.2463, 0.4035, 0.5648], ["F", "2i", 0.34, 0.8387, 0.3708], ["F", "2i", 0.3947, 0.3582, 0.2182], ["F", "2i", 0.4702, 0.7791, 0.0974]], "relaxed_in": "r²SCAN+rVV10", "starting_structure": "a calculated one from the Open Quantum Materials Database"}, "ground_state": {"method": "r²SCAN+rVV10", "program": "dft", "energy_above_hull_meV_per_atom": 0, "magnetic_order": "none"}, "notes_on_the_results": {"notes": ["Every transition is moved up by 1.63 eV, which makes the least direct gap 8.02 eV, as in HSE06. That is also its band gap.", "The transition across r²SCAN+rVV10's least direct gap, at Γ, is weak: its Kane energy 2|p|²/m is 0.15 eV, as a mean over polarisations. The first transition at that point whose mean Kane energy is 1 eV or more lies 0.42 eV higher.", "Some polarisation reaches 1 per μm at 8.17 eV, and at 8.40 eV all of them do, a spread of 0.23 eV. The first polarisation lies at 30° from a and the last at 32° from c, 86° apart.", "Up to 15 eV, the mean ε₂, smoothed by 0.1 eV, has peaks of 1.4 at 9.7 eV and 4.8 at 13.4 eV.", "The remaining notes are on the crystal's structure and ground state.", "The crystal's relaxation began in space group P1 with 15 atoms in the primitive cell, and ended within 0.03 Å of the higher symmetry of space group P-1."]}, "run_times": {"this_property": ["HSE06 single point with band energies (15 atoms, 32 k-points, bands at 5 k-points): 19 s on 16 vCPUs (AMD EPYC).", "r²SCAN+rVV10 single point with independent-particle optics (15 atoms, 96 k-points, 114 bands, k·p interpolation between the k-points): 27 s on 16 vCPUs (AMD EPYC).", "r²SCAN+rVV10 single point with independent-particle optics (15 atoms, 96 k-points, 1 k-point for the optics, 36 empty bands): 15 s on 16 vCPUs (AMD EPYC).", "Together these used 16 vCPU-minutes."]}}